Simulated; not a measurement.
{"step": "Mo(NH2)(OH)* → MoO(NH2)* + H*", "face": "β-Mo₂N(001)", "about": "Part of a network of reactions for the thermal atomic layer deposition of Mo2N on itself. The slab was cut from the crystal at rev-vdW-DF2's lattice (a = 4.244, c = 7.987 Å), and is 10.3 Å thick, with its lowest 67% of atoms held and Mo and N outermost. In rev-vdW-DF2 it had the lowest surface energy of 12 endings with the film's own formula, of 8 low-index faces that aren't polar, each in its smallest cell. In rev-vdW-DF2's tests of this slab with Cl, CO and an adatom, a finer k-mesh than the energies' moved an energy of adsorption by up to 0.03 eV (1.3%), a wider cell (where the site was the same) by 0.01 eV (0.4%), and more held layers by 0.01 eV (0.6%), where the percentages are of those energies' mean size. In rev-vdW-DF2 3.5% of the bulk crystal's phonon modes are imaginary, down to 125i cm⁻¹, so it may distort, though this slab didn't. By that functional's static energies this ending would take up more N wherever the film is stable, so a lone fragment here binds to a face that would probably be partly covered. Vibrations are taken on a rigid slab, so by the reduced mass the stretch of a bond to one of its N, other than H's, can be a quarter or more too low. The film is taken to be this form of the crystal, though it may grow in another, or be amorphous.", "method": "Plane-wave PAW DFT in our DFT code. rev-vdW-DF2 made the structures and vibrations, from starts that learned potentials proposed, and r²SCAN+rVV10, optB88-vdW and RPBE are single points on those structures. optB88-vdW is close kin to rev-vdW-DF2, so their agreement shows little, and RPBE has no dispersion, so it binds large fragments too weakly. A star marks what is adsorbed. Each fragment is alone in its cell on a clean face, where a film that grows is crowded and rough. Energies are electronic, with no zero-point energy unless they say so. The slab is Mo72N36, with its lowest 72 atoms held, in a cell of 1.08 nm² by 25 Å, with a dipole correction. Its k-mesh is 2×2 shifted for structures and 3×3 shifted for energies, which are extrapolated from a Gaussian smearing of 0.2 eV. Each energy had a search for lower electronic states. rev-vdW-DF2's also tested for a magnet, and the other methods have spin only where it found one. Wavenumbers are with the slab held still, so by the reduced mass the stretch of a bond to one of its atoms is too low, by up to about half where that atom is much the lighter. Reactants and products are each at their lowest found, and apart, from runs that aren't among those timed here. Atoms count as bonded within 1.22 times the sum of their covalent radii plus 0.1 Å, and hollows of different stacking aren't told apart.", "search": "The learned potential PET-MAD began 18 scans and 40 guesses with the bonds half made, and refined the lowest, which it also tried at 24 other places. Another learned potential climbed from 32 copies of the lowest tops. DFT tried 4 of the lowest paths, and a lower one may exist. Moves between sites and conformers are taken to be faster than the step. One calculator jumped between all these structures, which is the likely cause of any warning on its trajectory's energy.", "known_errors": ["Against 15 barriers of small molecules on Ru, Rh, Ir and NiAl, derived from measurements (three are those of functionals that match molecular beams, one of them RPBE), the mean absolute error was 0.41 eV (46% of the mean size) in rev-vdW-DF2, 0.50 (55%) in r²SCAN+rVV10, 0.35 (39%) in optB88-vdW and 0.16 (18%) in RPBE. On average rev-vdW-DF2 put the 7 from the gas 0.56 eV (77%) too low, the 5 splittings on the surface 0.29 eV (31%) too low and the 3 recombinations 0.28 eV (22%) too high. In rev-vdW-DF2, 29 differences between them of over 0.2 eV (0.87 on average) were 58% off, and 86% had the right sign. So rev-vdW-DF2 missed our pass mark (0.2 eV and 25%, with differences under 50% off and 85% right in sign). RPBE met it. Trends between faces are barely tested. No measured case had a halogen, a precursor or a large ligand, or was on Mo or a silicide.", "In all 26 whole reactions that were checked against tabulated enthalpies (of metal halides, carbonyls and RuO₄), all four methods put the way from the gaseous precursor to the film too far uphill, by a mean 1.6 to 1.9 eV a molecule (47% to 57% of the mean size). Their spread doesn't show this error, and how it's shared among the steps is unknown.", "A random 162 steps were searched again on PET-MAD alone, about three times as hard and from another seed. In rev-vdW-DF2 its top was over 0.1 eV lower (about 14% of a typical barrier) in 24, and that much higher in 11. Only 10 of the lower ones were converged saddles that lead to the products, and those were at most 0.5 eV lower.", "As a test of the program alone, VASP made r²SCAN+rVV10 single points on the same structures for 1099 steps of smaller fragments without spin. Its barriers differed from our DFT code's by a mean 0.004 eV (0.6% of their mean size), and by at most 0.03."], "outcome": "The top is a saddle that was converged on DFT's forces, with a negative curvature along its mode. DFT relaxations from its two sides gave the structures before and after it. Those could stop at 0.05 eV/Å, so either may be a shelf and no true minimum.", "top_above_the_reactants_eV": {"rev-vdW-DF2": 0.77, "r²SCAN+rVV10": 0.83, "optB88-vdW": 0.88, "RPBE": 0.88, "range": "0.11 eV, 13% of their mean size (0.11 eV without RPBE)"}, "reaction_energy_eV": {"rev-vdW-DF2": -0.79, "r²SCAN+rVV10": -0.79, "optB88-vdW": -0.69, "RPBE": -0.7, "range": "0.10 eV, 13% of their mean size (0.10 eV without RPBE)", "signs": "agree"}, "rates": {"about": "By transition-state theory, at kT/h over the highest in free energy of the top and the two sides, with no tunnelling, diffusion or count of equivalent paths. Where two fragments meet, a constant is per site, and is to be multiplied by both coverages. The adsorbate's atoms vibrate harmonically on a rigid slab, with imaginary modes and those under 50 cm⁻¹ raised to that, which understates the entropy of what is loosely bound.", "°C": [200, 300, 400], "forward": {"rev-vdW-DF2_zero_point_change_to_the_top_eV": -0.18, "rev-vdW-DF2_prefactor_over_the_top_at_300_°C_per_s": "9.1e+12", "log10_rate_constant_per_s": {"rev-vdW-DF2": [6.6, 7.8, 8.6], "r²SCAN+rVV10": [6.0, 7.3, 8.2], "optB88-vdW": [5.5, 6.8, 7.8], "RPBE": [5.4, 6.8, 7.7], "range": [1.2, 1.0, 0.9], "range_without_RPBE": [1.1, 1.0, 0.8]}}, "backward": {"rev-vdW-DF2_zero_point_change_to_the_top_eV": -0.02, "rev-vdW-DF2_prefactor_over_the_top_at_300_°C_per_s": "1.0e+13", "log10_rate_constant_per_s": {"rev-vdW-DF2": [-3.5, -0.6, 1.5], "r²SCAN+rVV10": [-4.1, -1.1, 1.1], "optB88-vdW": [-3.5, -0.6, 1.5], "RPBE": [-3.7, -0.7, 1.3], "range": [0.6, 0.5, 0.4], "range_without_RPBE": [0.6, 0.5, 0.4]}}}, "in_rev-vdW-DF2": {"apart": {"Mo(NH2)(OH)*": "Mo to 4 Mo; N to 1 Mo; O to 1 Mo", "MoO(NH2)*": "Mo to 4 Mo; N to 1 Mo; O to 1 Mo", "H*": "H to 4 Mo"}, "along_the_path": {"before": {"eV_against_the_top_on_the_structures_mesh": -0.76, "parting_O5–H6_Å": 0.98, "bonded": "Mo to 4 Mo; N to 1 Mo; O to 1 Mo"}, "top": {"eV_against_the_top_on_the_structures_mesh": 0.0, "parting_O5–H6_Å": 1.31, "bonded": "Mo to 4 Mo; N to 1 Mo; O to 1 Mo; H to 1 Mo"}, "after": {"eV_against_the_top_on_the_structures_mesh": -1.5, "parting_O5–H6_Å": 2.97, "bonded": "Mo to 4 Mo; N to 1 Mo; O to 1 Mo; H to 4 Mo"}}, "at_the_top": {"bonds_to_the_slab_Å": {"Mo1–Mo(s)": [2.55, 2.65, 2.73, 2.85], "N2–Mo(s)": [2.18], "O5–Mo(s)": [2.11], "H6–Mo(s)": [1.94]}, "own_bonds_Å": {"Mo1–N2": 2.09, "N2–H3": 1.03, "N2–H4": 1.03, "Mo1–O5": 1.91}, "bader_charge_e": -0.61, "bader_charges_e": {"Mo1": 0.75, "N2": -1.2, "H3": 0.36, "H4": 0.36, "O5": -1.0, "H6": 0.12}, "work_function_eV": {"clean": 4.15, "with_it": 3.87}, "d_band_centre_of_the_bonded_atoms_when_clean_eV": -0.3, "largest_move_of_a_slab_atom_Å": 0.17, "wavenumbers_cm-1": "1485i 104 135 183 196 235 353 366 531 555 589 619 678 706 1221 1473 3329 3408", "structure_Å": "Mo1 0.00 0.00 1.47; N2 1.50 1.40 1.90; H3 1.24 2.30 2.32; H4 2.38 1.08 2.33; O5 -1.35 -1.31 1.78; H6 -2.49 -1.73 1.27; Mo(s) -1.41 -1.49 -0.33; Mo(s) 1.64 1.53 -0.27; Mo(s) -1.25 1.46 -0.20; Mo(s) 1.51 -1.37 -0.21"}}, "doubts": ["Some of these results are doubtful; see the notes after them."], "notes_on_the_results": {"doubts": ["Mo(NH2)(OH)* had the program's warning on its electronic state: density in vacuum."]}, "run_times": ["a search for a fragment's poses with the learned potential PET-MAD (114 atoms): 942 s on 16 vCPUs (AMD EPYC).", "a search for a step's saddles with the learned potential PET-MAD (114 atoms): 1,047 s on 16 vCPUs (Intel Xeon).", "rev-vdW-DF2 search for a saddle and its ends in our DFT code, with the learned potential PET-MAD choosing the steps, 2 runs (114 atoms): 513 to 892 s each on 16 vCPUs (AMD EPYC).", "rev-vdW-DF2 relaxation of a slab in our DFT code (108 atoms): 56 s on 16 vCPUs (AMD EPYC).", "rev-vdW-DF2 single point on a slab in our DFT code, with a search for lower electronic states, 3 runs (108 to 114 atoms): 35 to 502 s each on 16 vCPUs (AMD EPYC, Intel Xeon).", "r²SCAN+rVV10 single point on a slab in our DFT code, with a search for lower electronic states, 2 runs (108 to 114 atoms): 282 to 332 s each on 16 vCPUs (Intel Xeon).", "optB88-vdW single point on a slab in our DFT code, with a search for lower electronic states, 2 runs (108 to 114 atoms): 115 to 247 s each on 16 vCPUs (Intel Xeon).", "RPBE single point on a slab in our DFT code, with a search for lower electronic states, 2 runs (108 to 114 atoms): 60 to 180 s each on 16 vCPUs (AMD EPYC, Intel Xeon).", "searches for saddles and their ends with a learned potential, and not DFT (114 atoms): 15 s on one shared H100.", "rev-vdW-DF2 force constants of an adsorbate by finite differences in our DFT code (114 atoms): 615 s on 16 vCPUs (AMD EPYC)."]}